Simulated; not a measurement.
{"formula": "LaYMo2Si2C", "space_group": "Cm", "property": "relaxed structure and formation energy", "method": {"name": "r²SCAN", "program": "dft", "known_error": "On alloys and other crystals with few anions or none in our tests, it missed measured formation enthalpies by 0.05 eV per atom and volumes by 1.5% on average. Its competing phases and elements may have used any of our builds. Put on one zero, their energies agreed within 0.13 meV per atom in nine of ten, but about one magnetic run in fifty ended in another state."}, "notes": ["A learned potential took the relaxation's first steps, and DFT finished it. No distortion of lower symmetry was looked for, except any that an order of spins or orbitals brings, so the crystal may be unstable against one.", "The hull is built from a list of measured and predicted phases of these elements, in the same method. Most of those were relaxed by a learned potential and then loosely by DFT, which in a few left the potential's cell as it was.", "In our tests the cohesive energies of 22 transition metals missed by 0.4 eV per atom on average, and a compound carries its elements' errors in proportion.", "The states at the Fermi level are averaged over about 0.1 eV.", "A label such as Mo1 counts that element's sites, in the structure's order.", "Our list of phases has no other structure of this formula, so none was compared."], "structure": {"cell": {"a": 11.238, "b": 3.909, "c": 7.326, "beta": 126.16}, "sites": [["La", "2a", 0, 0, 0], ["Y", "2a", 0.1509, 0, 0.5964], ["Mo", "2a", 0.3738, 0, 0.2241], ["Mo", "2a", 0.7841, 0, 0.3843], ["Si", "2a", 0.4434, 0, 0.6251], ["Si", "2a", 0.7112, 0, 0.974], ["C", "2a", 0.5818, 0, 0.3152]], "relaxed_in": "r²SCAN", "before_relaxation": {"source": "a calculated one from the Open Quantum Materials Database", "space_group": "Cm", "cell": {"a": 11.251, "b": 3.911, "c": 7.319, "beta": 126}, "sites": [["La", "2a", 0, 0, 0], ["Y", "2a", 0.1507, 0, 0.5967], ["Mo", "2a", 0.3728, 0, 0.223], ["Mo", "2a", 0.7838, 0, 0.3844], ["Si", "2a", 0.4436, 0, 0.6276], ["Si", "2a", 0.7105, 0, 0.9718], ["C", "2a", 0.5809, 0, 0.314]]}}, "values": {"formation_energy_eV_per_atom": -0.596, "energy_above_hull_meV_per_atom": 16, "cohesive_energy_eV_per_atom": 5.78, "band_gap_eV": 0.0, "states_at_fermi_level_per_eV_per_atom": 0.22, "unenhanced_sommerfeld_coefficient_mJ_per_K2_per_mol_of_atoms": 0.52, "density_g_per_cm3": 6.24, "volume_Å3_per_atom": 18.56, "magnetic_order": "none", "dimensions_of_bonding": 3, "is_polar": true, "nearest_neighbours_Å": {"Mo–C": 2.02, "Mo–Si": 2.53, "Si–Si": 2.55, "Y–C": 2.6, "La–C": 2.74}, "neighbours": {"La": "2 C at 2.74 Å (91° apart), 5 Si (2 at 3.12, 1 at 3.14 and 2 at 3.17 Å), 6 Mo at 3.36 to 3.65 Å and 3 Y (1 at 3.64 and 2 at 3.78 Å)", "Y": "2 C at 2.60 Å (97° apart), 5 Si (2 at 3.12, 2 at 3.14 and 1 at 3.17 Å), 6 Mo at 3.31 to 3.72 Å and 3 La (1 at 3.64 and 2 at 3.78 Å)", "Mo1": "1 C at 2.02 Å, 3 Si at 2.56 Å, 2 Mo at 2.76 Å, 2 Y at 3.31 Å and 3 La (2 at 3.36 and 1 at 3.49 Å)", "Mo2": "1 C at 2.02 Å, 3 Si (2 at 2.53 and 1 at 2.61 Å), 2 Mo at 2.76 Å, 3 Y (2 at 3.35 and 1 at 3.44 Å) and 3 La (2 at 3.37 and 1 at 3.65 Å)", "Si1": "3 Mo (2 at 2.53 and 1 at 2.56 Å), 1 Si at 2.55 Å, 2 La at 3.12 Å and 3 Y (2 at 3.14 and 1 at 3.17 Å)", "Si2": "1 Si at 2.55 Å, 3 Mo (2 at 2.56 and 1 at 2.61 Å), 2 Y at 3.12 Å and 3 La (1 at 3.14 and 2 at 3.17 Å)", "C": "2 Mo at 2.02 Å (176° apart), 2 Y at 2.60 Å and 2 La at 2.74 Å [CMo₂Y₂La₂ octahedron, angles 86 to 97°]"}, "shortest_distances_of_other_pairs_Å": {"La–La": 3.91, "Y–Y": 3.91}, "lowest_mixture_of_other_formulas": [{"formula": "La2Mo2Si2C", "space_group": "C2/m", "share_of_atoms": 0.5, "formation_energy_eV_per_atom": -0.557, "structure_is_from": "Alexandria"}, {"formula": "Y2Mo2Si2C", "space_group": "C2/m", "share_of_atoms": 0.5, "formation_energy_eV_per_atom": -0.666, "structure_is_from": "Alexandria"}], "energy_above_that_mixture_meV_per_atom": 16}, "notes_on_the_results": {"notes": ["The formation energy is relative to double hcp La, hcp Y (ferromagnetic in r²SCAN, unlike the real metal; the moments lower that metal by about 40 meV per Y atom), bcc Mo, diamond Si and graphite.", "No lower state came from starting with parallel spins.", "It has no gap, as the valence and conduction bands overlap, by at least 0.58 eV."]}, "run_times": {"relaxation_and_ground_state": ["The learned potential PET-MAD, first guess at the structure, which DFT may not use (7 atoms): 14 s on 4 vCPUs (AMD EPYC).", "r²SCAN single point, 4 runs (7 atoms): from 13 s (72 k-points, spin-polarised) to 23 s (288 k-points, spin-polarised, light settings) on 4 vCPUs (AMD EPYC), summing to 70 s.", "r²SCAN single point (7 atoms, 756 k-points): 14 s on 16 vCPUs (AMD EPYC).", "r²SCAN relaxation (7 atoms, 300 k-points, 5 steps): 11 s on 16 vCPUs (AMD EPYC).", "r²SCAN single point with band energies, 2 runs (7 atoms, 360 k-points): 17 s (bands at 477 k-points) and 29 s (bands at 1,576 k-points) on 16 vCPUs (AMD EPYC).", "r²SCAN single point with band energies, 2 runs (7 atoms, 360 k-points): 20 s (bands at 60 k-points) and 21 s (bands at 68 k-points) on 4 vCPUs (AMD EPYC).", "Together these used 27 vCPU-minutes."]}}